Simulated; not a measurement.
{"formula": "NaCeCu2F8", "space_group": "I422", "property": "Bader charges", "method": {"name": "r²SCAN+U (U = 1 eV on Ce), with Bader's analysis of the density", "program": "our DFT code", "known_error": "In our tests on over 100 crystals, our DFT code's and VASP's mean charges of an element differed by 0.01 e in the median, and by about 0.3 e at most, in perchlorates, where our DFT code's match a calculation with all the electrons."}, "notes": ["A Bader charge is not an oxidation state: in a salt it's usually smaller, and in an alloy it also counts how the atoms share the space.", "Our own script averages the atoms' charges, and gives any maximum of the density on a bond between two like atoms of a non-metal or metalloid to those atoms.", "The remaining notes are on the crystal's structure and ground state.", "r²SCAN+U can choose the wrong magnetic order, or give one to a crystal that really has none."], "caution": "The crystal's structure or ground state is in some doubt; see the notes after the results.", "values": {"mean_charges_e": {"Na": 0.92, "Ce": 2.44, "Cu": 1.36, "F": -0.76}, "mean_basin_volumes_Å3": {"Na": 8.2, "Ce": 16.4, "Cu": 10.5, "F": 13.8}}, "structure": {"cell": {"a": 5.465, "c": 10.501}, "sites": [["Na", "2a", 0, 0, 0], ["Ce", "2b", 0, 0, 0.5], ["Cu", "4d", 0, 0.5, 0.25], ["F", "16k", 0.1734, 0.3194, 0.624]], "relaxed_in": "r²SCAN+U (U = 1 eV on Ce)", "starting_structure": "a guess, made by putting other elements into another crystal's structure, and relaxing or resizing it with learned potentials"}, "ground_state": {"method": "r²SCAN+U", "program": "our DFT code", "energy_above_hull_meV_per_atom": 5, "magnetic_order": "antiferromagnetic"}, "notes_on_the_results": {"notes": ["The remaining notes are on the crystal's structure and ground state.", "An order of the f orbitals shifts atoms by up to 0.02 Å, which is averaged out in the structure that is given.", "The crystal has moments on Cu, which has no U, and in our tests on such compounds so narrow a gap in r²SCAN+U was typically a seventh of HSE06's."]}, "run_times": {"this_property": ["Our DFT code, r²SCAN+U single point with Bader charges (24 atoms, 300 k-points, spin-polarised): 2.5 min on 16 vCPUs (AMD EPYC)."]}}